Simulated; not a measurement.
{"formula": "CsTmZnTe3", "space_group": "Cmcm", "property": "relaxed structure and ground state", "method": {"name": "rev-vdW-DF2", "program": "VASP 6.6.1", "in_general": "The crystal is relaxed with density functional theory in VASP, a plane-wave PAW code, using rev-vdW-DF2, a nonlocal van der Waals functional, with spin. DFT starts from a learned potential's guess (PET-MAD or PET-OMat) where that lies near the starting structure, and from the starting structure too where the guess goes far. A few collinear magnetic orders are tried wherever a moment survives, and the relaxation keeps the starting symmetry unless such an order lowers it. All this is at 0 K, for perfectly ordered crystals, without zero-point energy, spin–orbit coupling or a Hubbard U. VASP gives the energies, forces and stresses, and our own optimiser moves the atoms and the cell, with the stress corrected for the finite cutoff.", "caveats": ["Holding 4f in the core can leave false steps in formation energy against La and Lu, which keep it in the valence. We haven't measured them in rev-vdW-DF2. A frozen 4f shell overstates the lanthanides' contraction. In our r²SCAN tests against measured cells, insulators' volumes were typically 2% too large with Pr or Nd and 1 to 2% too small with Dy to Tm, against 0.5% too large with Y, La or Lu.", "Spin–orbit coupling, which is left out, may narrow this gap. In our tests on 257 tellurides, pooled over methods from PBE and r²SCAN to hybrids and G₀W₀, it took 0.2 eV off the gap in the median, and up to 0.6.", "Our PAW files hold the 4f electrons of Tm in the core, as those of a trivalent ion, so its 4f moments and levels are left out unless a method treats that shell by name."]}, "notes": ["Tm is calculated as trivalent, with its 4f electrons held in the core, so their moment and levels are left out.", "Holding 4f in the core can leave false steps in formation energy against La and Lu, which keep it in the valence. We haven't measured them in rev-vdW-DF2. A frozen 4f shell overstates the lanthanides' contraction. In our r²SCAN tests against measured cells, insulators' volumes were typically 2% too large with Pr or Nd and 1 to 2% too small with Dy to Tm, against 0.5% too large with Y, La or Lu."], "values": {"volume_Å3_per_atom": 34.96, "density_g_per_cm3": 5.94, "formation_energy_eV_per_atom": -1.092, "band_gap_eV": 1.29, "least_direct_gap_eV": 1.29, "magnetic_order_without_4f_moments": "none"}, "structure": {"cell": {"a": 4.361, "b": 16.707, "c": 11.515}, "sites": [["Cs", "4c", 0, 0.2536, 0.25], ["Tm", "4a", 0, 0, 0], ["Zn", "4c", 0, 0.5402, 0.25], ["Te", "4c", 0, 0.9402, 0.25], ["Te", "8f", 0, 0.3773, 0.5534]], "relaxed_in": "rev-vdW-DF2", "starting_structure": "a measured one from the Crystallography Open Database", "before_relaxation": {"space_group": "Cmcm", "cell": {"a": 4.347, "b": 16.712, "c": 11.516}, "sites": [["Cs", "4c", 0, 0.2551, 0.25], ["Tm", "4a", 0, 0, 0], ["Zn", "4c", 0, 0.5396, 0.25], ["Te", "4c", 0, 0.9411, 0.25], ["Te", "8f", 0, 0.3784, 0.5545]]}}, "measured": ["Measured at 153 K: a = 4.347 Å, b = 16.712 Å and c = 11.516 Å (Yao et al., Inorganic Chemistry, 2004; COD 4312037). The relaxed volume is 0.3% larger. In the measured cell, the relaxed fractional coordinates put every atom within 0.03 Å of its measured place."], "notes_on_the_results": {"notes": ["Relaxed CsTmZnTe₃: space group Cmcm, 12 atoms in the primitive cell, 34.96 Å³ per atom, 5.94 g/cm³", "Neighbours: Cs has 8 Te (2 at 3.81, 4 at 3.83 and 2 at 4.06 Å). Tm has 6 Te (2 at 3.05 and 4 at 3.06 Å) [TmTe₆ octahedron]. Zn has 4 Te (2 at 2.65 and 2 at 2.75 Å) [ZnTe₄ tetrahedron, angles 105 to 117°]. Te1 has 2 Zn at 2.75 Å (105° apart), 2 Tm at 3.05 Å and 2 Cs at 3.81 Å. Te2 has 1 Zn at 2.65 Å, 2 Tm at 3.06 Å and 3 Cs (2 at 3.83 and 1 at 4.06 Å). The shortest Tm–Zn distance is 3.67 Å.", "Formation energy: −1.092 eV per atom, from bcc Cs (space group Im-3m), hcp Tm (space group P6_3/mmc), hcp Zn (space group P6_3/mmc) and trigonal Te (space group P3_121).", "Magnetism: no moments survive from a start with parallel spins. Tm's 4f moment is left out, since its 4f electrons are held in the core.", "Band gap (rev-vdW-DF2): 1.29 eV, direct, at Γ. Spin–orbit coupling, which is left out, may narrow this gap. In our tests on 257 tellurides, pooled over methods from PBE and r²SCAN to hybrids and G₀W₀, it took 0.2 eV off the gap in the median, and up to 0.6."]}, "run_times": {"this_calculation": ["VASP, rev-vdW-DF2 single point, 2 runs (12 atoms): 58 s (20 k-points, spin-polarised, light settings) and 1.7 min (81 k-points) on 16 vCPUs (AMD EPYC).", "The learned potential PET-OMat, finite-difference Hessian to precondition DFT's relaxation (12 atoms): 11 s on 4 vCPUs (AMD EPYC).", "VASP, rev-vdW-DF2 relaxation (12 atoms, 20 k-points, 4 steps): 2.9 min on 16 vCPUs (AMD EPYC).", "VASP, rev-vdW-DF2 single point with band energies (12 atoms, 24 k-points, bands at 57 k-points): 2.7 min on 16 vCPUs (AMD EPYC).", "Together these used 2.2 vCPU-hours."]}}